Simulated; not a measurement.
{"formula": "BaSnSiS4", "space_group": "P2_1/m", "property": "effective masses", "method": {"name": "r²SCAN+rVV10 without spin–orbit coupling or phonons, as the bare bands' conductivity masses, averaged over each edge's carriers at 300 K", "program": "The DFT code and BoltzTraP2 26.3.1", "known_error": "In our tests against HSE06 with spin–orbit coupling, r²SCAN's mean masses were 8% off for the electrons of 12 semiconductors and 13% off for the holes of nine, which were mostly too light."}, "notes": ["A carrier's mass is the harmonic mean over directions.", "The distance to the next band is the least at one k-point, among the states within 0.1 eV of the edge.", "Spin–orbit coupling on its heavy atoms can change the masses markedly.", "Coordinates of k are in the reciprocal axes of the conventional cell.", "The remaining notes are on the crystal's structure and ground state.", "The gap in r²SCAN+rVV10 is typically 20 to 30% too narrow, by our tests."], "values": {"electron_mass_mₑ": 0.49, "electron_masses_by_direction_mₑ": {"along b": 0.43, "at 5° from a": 0.47, "at 5° from the normal to the ab plane": 0.6}, "electron_density_of_states_mass_mₑ": 0.76, "effective_density_of_conduction_states_at_300_K_per_cm3": 1.7e+19, "conduction_bottom_at": "near k = (0.5, 0.31, 0)", "distance_to_the_next_conduction_band_eV": 0.26, "hole_mass_mₑ": 1.1, "hole_masses_by_direction_mₑ": {"at 6° from a": 0.47, "along b": 3.4, "at 6° from the normal to the ab plane": 3.8}, "hole_density_of_states_mass_mₑ": 2.0, "effective_density_of_valence_states_at_300_K_per_cm3": 6.9e+19, "valence_top_at": "zone-boundary point k = (0.5, 0, −0.5)", "distance_to_the_next_valence_band_eV": 0.35}, "structure": {"cell": {"a": 6.291, "b": 6.634, "c": 9.07, "beta": 112.49}, "sites": [["Ba", "2e", 0.1706, 0.25, 0.4129], ["Sn", "2e", 0.3008, 0.25, 1.0103], ["Si", "2e", 0.7104, 0.25, 0.7886], ["S", "2e", 0.9416, 0.25, 0.6711], ["S", "2e", 0.8967, 0.25, 0.0423], ["S", "4f", 0.5007, 0.0086, 0.2766]], "relaxed_in": "r²SCAN+rVV10", "starting_structure": "a calculated one from the Alexandria database"}, "ground_state": {"method": "r²SCAN+rVV10", "program": "dft", "energy_above_hull_meV_per_atom": 21, "magnetic_order": "none"}, "run_times": {"this_property": ["r²SCAN+rVV10 single point with band energies, 6 runs (14 atoms, 24 k-points): from 9 s (bands at 55 k-points) to 24 s (bands at 320 k-points) on 16 vCPUs (AMD EPYC), summing to 1.8 min.", "r²SCAN+rVV10 single point with band energies (14 atoms, 24 k-points, bands at 1 k-point): 9 s on 4 vCPUs (AMD EPYC).", "BoltzTraP2, band interpolation and Boltzmann transport (14 atoms, 4 bands, 748 irreducible k-points): 22 s on 4 vCPUs (Intel Xeon).", "Together these used 31 vCPU-minutes."]}}